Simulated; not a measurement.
{"formula": "ZrGe2F8", "space_group": "C2/m", "property": "Seebeck coefficient against doping and temperature", "of": {"carriers": "holes"}, "method": {"name": "Boltzmann equation at a constant relaxation time, on r²SCAN's bands with spin–orbit coupling and without rVV10", "program": "The DFT code and BoltzTraP2 26.3.1", "known_error": "In our only tests with gaps over 1 eV in r²SCAN, on three oxides and TiCoSb, whose gaps reach 2.2 eV, it fell short of all 14 measured coefficients, typically by a third."}, "notes": ["BoltzTraP2 interpolated the bands from 278 k-points that symmetry leaves distinct, and misses further points near the edges by about 1 meV.", "Each mass is that of one parabolic band with as many holes and the same conductivity or Seebeck coefficient.", "The values without an axis are for grains of all orientations side by side. In so low a symmetry the axes are the conductivity's principal ones, which are found anew at each doping and temperature.", "While one sign of carrier conducts, the coefficient depends on how the relaxation time changes with energy, and not on its length. The second set of values has scattering in proportion to the density of states, which in doped crystals missed measurements by more, nearly always falling short, and sometimes had the wrong sign.", "Doping only moves the Fermi level in the static crystal's bands, which is crude at 10²¹ per cm³. Phonon drag and polarons are left out, and whether the crystal can be so doped or so heated isn't calculated.", "The remaining notes are on the crystal's structure and ground state.", "The gap of a halide in r²SCAN+rVV10 is typically 25 to 35% too narrow, by our tests."], "caution": "Some of these results are doubtful; see the notes after them.", "values": {"net_doping_per_cm3": [1e+18, 1e+19, 1e+20, 1e+21], "seebeck_coefficient_microvolt_per_K": {"300 K": [706, 508, 312, 136], "600 K": [778, 580, 382, 186], "900 K": [806, 608, 409, 210]}, "seebeck_coefficient_with_scattering_by_density_of_states_microvolt_per_K": {"300 K": [624, 427, 238, 88], "600 K": [733, 535, 338, 154], "900 K": [792, 594, 397, 207]}, "seebeck_coefficient_by_axis_microvolt_per_K": {"best conducting": {"300 K": [698, 500, 304, 117], "600 K": [793, 595, 397, 204], "900 K": [826, 627, 429, 230]}, "second": {"300 K": [706, 508, 314, 144], "600 K": [761, 562, 364, 166], "900 K": [787, 588, 390, 190]}, "third": {"300 K": [716, 518, 324, 149], "600 K": [782, 584, 385, 185], "900 K": [801, 603, 404, 204]}}, "conductivity_over_relaxation_time_1e18_per_ohm_m_s": {"300 K": [0.012, 0.12, 1.1, 10], "600 K": [0.0088, 0.088, 0.87, 8.0], "900 K": [0.007, 0.07, 0.69, 6.4]}, "conductivity_over_relaxation_time_by_axis_1e18_per_ohm_m_s": {"best conducting": {"300 K": [0.013, 0.13, 1.3, 11], "600 K": [0.0096, 0.096, 0.95, 9.2], "900 K": [0.0082, 0.082, 0.82, 7.9]}, "second": {"300 K": [0.012, 0.12, 1.2, 10], "600 K": [0.0092, 0.091, 0.9, 7.9], "900 K": [0.0066, 0.066, 0.66, 5.9]}, "third": {"300 K": [0.0092, 0.092, 0.91, 8.5], "600 K": [0.0076, 0.076, 0.76, 7.0], "900 K": [0.006, 0.06, 0.6, 5.5]}}, "fermi_level_below_the_valence_band_top_eV": {"300 K": [-0.14, -0.08, -0.02, 0.06], "600 K": [-0.35, -0.23, -0.11, 0.02], "900 K": [-0.58, -0.4, -0.22, -0.03]}, "conductivity_mass_in_electron_masses": {"300 K": [2.4, 2.4, 2.5, 2.8], "600 K": [3.2, 3.2, 3.2, 3.5], "900 K": [4.0, 4.1, 4.1, 4.4]}, "seebeck_mass_in_electron_masses": {"300 K": [5.2, 5.2, 5.2, 5.3], "600 K": [4.5, 4.5, 4.5, 4.3], "900 K": [3.8, 3.8, 3.7, 3.5]}, "highest_power_factor_over_relaxation_time_1e10_W_per_m_K2_s": {"300 K": 19, "600 K": 28, "900 K": 28}, "doping_at_that_power_factor_per_cm3": {"300 K": 8e+20, "600 K": 1e+21, "900 K": 1e+21}, "seebeck_coefficient_at_that_power_factor_microvolt_per_K": {"300 K": 154, "600 K": 186, "900 K": 210}, "gap_of_these_bands_eV": 4.71}, "structure": {"cell": {"a": 9.225, "b": 7.263, "c": 5.099, "beta": 104.2}, "sites": [["Zr", "2a", 0, 0, 0], ["Ge", "4i", 0.3564, 0, 0.715], ["F", "4i", 0.1318, 0, 0.7325], ["F", "4i", 0.3838, 0, 0.0834], ["F", "8j", 0.1283, 0.1972, 0.2183]], "relaxed_in": "r²SCAN+rVV10", "starting_structure": "a calculated one from the Alexandria database"}, "ground_state": {"method": "r²SCAN+rVV10", "program": "dft", "energy_above_hull_meV_per_atom": 78, "magnetic_order": "none"}, "notes_on_the_results": {"notes": ["The bands have a gap of 4.71 eV, against a gap of 4.72 eV without spin–orbit coupling.", "Within 0.3 eV of their top, the valence bands have maxima at a point near k = (0.72, 0, −0.36) (2 valleys) and at Γ (one valley, 0.02 eV lower). Here k is in the reciprocal axes of the conventional cell. Valleys with a barrier of under 15 meV between them count as one.", "The highest power factor is sought among the dopings of 10¹⁷ to 10²¹ per cm³ that give the coefficient the carriers' own sign, and leave the Fermi level within 0.5 eV of the gap. At 600 and 900 K it is still rising at one of those limits."]}, "run_times": {"this_property": ["r²SCAN single point, 2 runs (11 atoms): 7 s (60 k-points) and 20 s (256 k-points) on 4 vCPUs (AMD EPYC).", "r²SCAN single point with band energies (11 atoms, 60 k-points, bands at 118 k-points): 12 s on 16 vCPUs (Intel Xeon).", "r²SCAN single point with band energies (11 atoms, 60 k-points, bands at 88 k-points): 12 s on 4 vCPUs (AMD EPYC).", "r²SCAN+SOC single point with band energies, 2 runs (11 atoms, 60 k-points): 19 s (bands at 78 k-points) and 37 s (bands at 240 k-points) on 16 vCPUs (Intel Xeon).", "BoltzTraP2, band interpolation and Boltzmann transport (11 atoms, 7 bands, 278 irreducible k-points): 3 s on 4 vCPUs (AMD EPYC).", "BoltzTraP2, band interpolation and search for valleys (11 atoms, 7 bands, 278 irreducible k-points): 2 s on 4 vCPUs (AMD EPYC).", "Together these used 21 vCPU-minutes."]}}